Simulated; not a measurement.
{"formula": "Ga5As3S3", "space_group": "Pmm2", "property": "point defect", "of": {"defect": "Si on Ga's site", "site": ["Ga", "2g", 0, 0.3454, 0.0274]}, "method": {"name": "HSE06 supercell at one k-point, with the atoms held where r²SCAN left them after a search in PBEsol, and corrected for its size", "program": "VASP 6.6.1, with our DFT code for the band gap and the permittivities, and pydefect 0.10.1 for the correction"}, "notes": ["Only the nearest neighbours are listed, so longer bonds may be left out.", "The remaining notes are on the crystal's structure and ground state.", "The gap in r²SCAN is typically 20 to 30% too narrow, by our tests."], "caution": "Some of these results are doubtful; see the notes after them.", "structure": {"cell": {"a": 3.884, "b": 11.606, "c": 5.577}, "sites": [["Ga", "1a", 0, 0, 0], ["Ga", "2g", 0, 0.3454, 0.0274], ["Ga", "2h", 0.5, 0.1748, 0.5042], ["As", "1c", 0.5, 0, 0.2597], ["As", "2g", 0, 0.1767, 0.7627], ["S", "1b", 0, 0.5, 0.7964], ["S", "2h", 0.5, 0.3401, 0.2738]], "relaxed_in": "r²SCAN", "starting_structure": "a calculated one, made by putting other elements into a structure from the Materials Project or the Crystallography Open Database and relaxing it with the learned potential PET-OMat"}, "values": {"host_band_gap_eV": 1.71, "stable_charges": [1, -1], "further_charges_may_be_stable": true, "transition_levels": [{"charges": "+1/-1", "above_valence_band_eV": 1.68, "below_conduction_band_eV": 0.03}]}, "ground_state": {"method": "r²SCAN", "program": "our DFT code", "energy_above_hull_meV_per_atom": 20, "magnetic_order": "none"}, "notes_on_the_results": {"notes": ["Charges from +1 to −1 were calculated, in a supercell of 55 atoms whose images lie 9.6 Å apart. There, at one mean-value k-point, away from Γ, VASP relaxed 13 defect structures with PBEsol, and then, with r²SCAN, the best at each charge that the defect held. A relaxation stops, often at its first step in the second functional, once it is predicted to gain under 4 meV more in the first or 8 meV in the second, and that gain is counted. One that runs out of steps may have up to 50 meV left. The size correction (after Kumagai and Oba) uses a static permittivity of 10.2 to 12.7 by axis. Of three sites it is on the one that is lowest at a charge of +1, by 0.11 and 0.15 eV in PBEsol. Its other charges were started only there, and on another site its levels may differ.", "VASP then ran HSE06 on four of the defect's structures and on the perfect cell, with the atoms held. Those are the states that were stable in r²SCAN or might become so, and the hybrid hasn't tested any other charge. The valence-band top is the perfect cell's highest level, moved by r²SCAN's step from its k-point to the true top, and the gap of 1.7 eV is HSE06's by our DFT code.", "As the Fermi level rises through the gap, the defect's charge goes from +1 to −1. (+1/−1) lies 1.68 eV above the valence-band top and 0.03 eV below the conduction-band bottom. It takes more than one electron at once, but there the charge 0 lies 0.00 eV higher, so near that a negative U isn't shown.", "Counting from the valence-band top, the study from r²SCAN's energies, in the same gap, has (+1/0) at 1.46 eV; (0/−1) at 1.63 eV. That study's energy at a charge of 0 isn't plain r²SCAN's, whose self-interaction tends to spread a carrier. The trapped electron's energy is taken from its orbital, as calculated in the same structure without that carrier. Not all of that study's levels are settled.", "At a charge of +1, it has 3 S at 2.07 to 2.21 Å and 1 As at 2.39 Å, where Ga had 3 S at 2.21 to 2.38 Å and 1 As at 2.45 Å. At a charge of −1, it has 3 S at 2.19 to 2.44 Å and 1 As at 2.57 Å, where Ga had 3 S at 2.21 to 2.38 Å and 1 As at 2.45 Å, and lies 0.6 Å off the site.", "The level (+1/−1) lies so near the conduction-band bottom that the charge −1 may not be stable."], "on_the_method": {"known_error": "Twenty donors' levels were 0.13 eV from measured ones on average, but the eight deeper than 0.1 eV were 0.3 off and the worst 1.2."}}, "run_times": {"this_property": ["Our DFT code, r²SCAN single point (11 atoms, 32 k-points): 12 s on 4 vCPUs (Intel Xeon).", "Our DFT code, HSE06 single point with band energies (11 atoms, 64 k-points, bands at 4 k-points): 1.8 min on 16 vCPUs (AMD EPYC).", "Our DFT code, r²SCAN single point with band energies (11 atoms, 72 k-points, bands at 4 k-points): 20 s on 4 vCPUs (Intel Xeon).", "Our DFT code, r²SCAN DFPT Γ-point phonons, permittivity and Born charges with their ground state (11 atoms, 100 k-points, further k-points of its own for the field's response): 2.2 min on 16 vCPUs (Intel Xeon).", "pydefect, finite-size charge corrections, 22 runs: 2 to 4 s each on 4 vCPUs (AMD EPYC), summing to 59 s.", "Its runs, timed or not, include those on the perfect crystal, and the semilocal search for the defect's structures."]}}